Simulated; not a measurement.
{"formula": "Co2Ni5Rh4", "space_group": "C2/m", "property": "Bader charges", "method": {"name": "r²SCAN, with Bader's analysis of the density", "program": "our DFT code", "known_error": "In our tests on over 100 crystals, our DFT code's and VASP's mean charges of an element differed by 0.01 e in the median, and by about 0.3 e at most, in perchlorates, where our DFT code's match a calculation with all the electrons."}, "notes": ["Sites are numbered by element in the order of the structure's list, and are given only where an element's atoms differ by 0.05 e or more.", "A Bader charge is not an oxidation state: in a salt it's usually smaller, and in an alloy it also counts how the atoms share the space.", "Our own script averages the atoms' charges, and gives any maximum of the density on a bond between two like atoms of a non-metal or metalloid to those atoms.", "Electrons between the atoms, as in an electride, count as an atom's unless the density has a maximum there.", "The remaining notes are on the crystal's structure and ground state.", "r²SCAN puts the magnetic metals Cr, Fe and Co too low in energy beside many of their compounds, so one that has been made can seem unstable, most of all where that element is among its competing phases.", "r²SCAN can give a metal moments that are too large, or that the real one lacks, and can choose the wrong order."], "caution": "The crystal's structure or ground state is in some doubt; see the notes after the results.", "structure": {"cell": {"a": 16.834, "b": 2.598, "c": 6.283, "beta": 106.08}, "sites": [["Co", "4i", 0.2731, 0, 0.1801], ["Ni", "2a", 0, 0, 0], ["Ni", "4i", 0.0936, 0, 0.734], ["Ni", "4i", 0.1847, 0, 0.4699], ["Rh", "4i", 0.3591, 0, 0.9044], ["Rh", "4i", 0.4529, 0, 0.6329]], "relaxed_in": "r²SCAN", "starting_structure": "a calculated one from the Alexandria database"}, "values": {"mean_charges_e": {"Co": 0.25, "Ni": 0.09, "Rh": -0.24}, "charges_of_unlike_sites_e": {"Ni1": 0.17, "Ni2": 0.11, "Ni3": 0.04, "Rh1": -0.29, "Rh2": -0.2}, "mean_basin_volumes_Å3": {"Co": 10.6, "Ni": 10.7, "Rh": 14.3}}, "ground_state": {"method": "r²SCAN", "program": "our DFT code", "energy_above_hull_meV_per_atom": 38, "magnetic_order": "ferromagnetic"}, "notes_on_the_results": {"notes": ["The remaining notes are on the crystal's structure and ground state.", "The ground state leaves out spin–orbit coupling, which is strong on Rh, and can change or remove the moments, and with them the order and any gap."]}, "run_times": {"this_property": ["Our DFT code, r²SCAN single point with Bader charges (11 atoms, 784 k-points, spin-polarised): 2.3 min on 16 vCPUs (Intel Xeon)."]}}